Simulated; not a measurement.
{"formula": "Ca5Pt2Au", "space_group": "I4/mcm", "property": "electric field gradients and quadrupole couplings", "method": {"name": "r²SCAN", "program": "dft", "known_error": "These runs use's own PAW data, which differ from the ground state's."}, "notes": ["The gradients are for atoms at rest. Vzz is the tensor's principal value of largest size. A coupling is the size of eQVzz/h, for the isotope's tabulated quadrupole moment Q (Stone, IAEA, INDC(NDS)-0833, 2021). A site's number counts its element's sites in the structure's order.", "Spin–orbit coupling is left out, which can move the gradients at and beside Pt and Au. In our tests it moved some heavy elements' by next to nothing, and Bi's in Bi₂Se₃ by over half.", "We haven't compared a gradient at Pt with measurement, so the known error doesn't cover it."], "caution": "Some of these results are doubtful; see the notes after them.", "structure": {"cell": {"a": 7.673, "c": 14.276}, "sites": [["Ca", "4c", 0, 0, 0], ["Ca", "16l", 0.1709, 0.6709, 0.1375], ["Pt", "8h", 0.3729, 0.8729, 0], ["Au", "4a", 0, 0, 0.25]], "relaxed_in": "r²SCAN", "starting_structure": "a calculated one from the Alexandria database"}, "values": {"sites": {"Ca1": {"Vzz_1e21_V_per_m2": 2.95, "asymmetry": 0.0, "isotope": "43Ca", "quadrupole_coupling_size_MHz": 2.91, "highest_NQR_line_MHz": 0.623}, "Ca2": {"Vzz_1e21_V_per_m2": -0.7, "asymmetry": 0.59, "isotope": "43Ca", "quadrupole_coupling_size_MHz": 0.686, "highest_NQR_line_MHz": 0.142}, "Pt": {"Vzz_1e21_V_per_m2": -18.7, "asymmetry": 0.01}, "Au": {"Vzz_1e21_V_per_m2": -11.7, "asymmetry": 0.0, "Vzz_axis": "along c (towards a neighbouring Ca)", "isotope": "197Au", "quadrupole_coupling_size_MHz": 155, "highest_NQR_line_MHz": 77.7}}}, "ground_state": {"method": "r²SCAN", "program": "dft", "energy_above_hull_meV_per_atom": 0, "magnetic_order": "none"}, "notes_on_the_results": {"notes": ["By Löwdin's projections in the DFT code, Au's d orbitals hold 9.72 electrons, and dxy + dx²−y² − (dxz + dyz)/2 − dz² is 0.00, with z along the axis of Vzz. These counts move charge from anions to cations, so they compare only between sites with like neighbours, and to about 0.03 electron. A positive imbalance makes Vzz more positive, but uneven p orbitals, which aren't counted, often outweigh it.", "The gradient at Pt is what is left of large parts that cancel.", "The gradient at Au is less sure than the known error says. Those of linear gold(I) were 11 to 38% too small, and those of square-planar gold(III) up to 1.9 mm/s off, most of all where the measured one is near zero.", "At Ca1, Ca2 and Pt, a coarser mesh of k-points may change the gradient by up to a quarter, or by 0.04 × 10²¹ V/m² where it is small."]}, "run_times": {"this_property": ["r²SCAN single point with electric field gradients (16 atoms, 432 k-points): 72 s on 4 vCPUs (Intel Xeon).", "r²SCAN single point with electric field gradients on a coarser k-mesh as a check (16 atoms, 245 k-points): 60 s on 4 vCPUs (Intel Xeon).", "r²SCAN single point (16 atoms, 245 k-points): 18 s on 16 vCPUs (AMD EPYC).", "Together these used 14 vCPU-minutes."]}}